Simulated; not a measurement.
{"formula": "Tl3AcOs2O9", "space_group": "P-3m1", "property": "electric field gradients and quadrupole couplings", "method": {"name": "r²SCAN", "program": "dft", "known_error": "These runs use the DFT code's usual PAW data, as the ground state did."}, "notes": ["The gradients are for atoms at rest. Vzz is the tensor's principal value of largest size. A coupling is the size of eQVzz/h, for the isotope's tabulated quadrupole moment Q (Stone, IAEA, INDC(NDS)-0833, 2021). A site's number counts its element's sites in the structure's order.", "Spin–orbit coupling is left out, which can move the gradients at and beside Tl and Os. In our tests it moved some heavy elements' by next to nothing, and Bi's in Bi₂Se₃ by over half.", "The gradient at Os depends on how its open d shell is filled, which spin–orbit coupling, left out here, can change. In our tests on four salts of Fe with nearly degenerate d orbitals, the splittings were mostly 1.6 to 3 times too large.", "The remaining notes are on the crystal's structure and ground state.", "Without a U, r²SCAN can turn an insulating oxide or halide with moments into a metal.", "The magnetic orders were compared without spin–orbit coupling, which is strong on Os, and can change which is lowest.", "r²SCAN can give a metal moments that are too large, or that the real one lacks, and can choose the wrong order."], "caution": "The crystal's structure or ground state is in some doubt; see the notes after the results.", "values": {"sites": {"Tl1": {"Vzz_1e21_V_per_m2": -5.28, "asymmetry": 0.02}, "Tl2": {"Vzz_1e21_V_per_m2": 2.76, "asymmetry": 0.4}, "Ac": {"Vzz_1e21_V_per_m2": -42.0, "asymmetry": 0.13}, "Os": {"Vzz_1e21_V_per_m2": 5.18, "asymmetry": 0.06, "Vzz_axis": "at 22° to its shortest bond (to O)", "isotope": "189Os", "quadrupole_coupling_size_MHz": 108, "highest_NQR_line_MHz": 53.8}, "O1": {"Vzz_1e21_V_per_m2": 6.22, "asymmetry": 0.14, "isotope": "17O", "quadrupole_coupling_size_MHz": 3.85, "highest_NQR_line_MHz": 1.15}, "O2": {"Vzz_1e21_V_per_m2": 4.87, "asymmetry": 0.4, "isotope": "17O", "quadrupole_coupling_size_MHz": 3.02, "highest_NQR_line_MHz": 0.878}}}, "structure": {"cell": {"a": 5.832, "c": 7.589}, "sites": [["Tl", "1a", 0, 0, 0], ["Tl", "2d", "1/3", "2/3", 0.3051], ["Ac", "1b", 0, 0, 0.5], ["Os", "2d", "1/3", "2/3", 0.8545], ["O", "3e", 0.5, 0, 0], ["O", "6i", 0.1826, 0.8174, 0.7155]], "relaxed_in": "r²SCAN", "starting_structure": "a calculated one from the Alexandria database"}, "ground_state": {"method": "r²SCAN", "program": "dft", "energy_above_hull_meV_per_atom": 85, "magnetic_order": "antiferromagnetic"}, "notes_on_the_results": {"notes": ["By Löwdin's projections in the DFT code, Os's d orbitals hold 5.66 electrons, and dxy + dx²−y² − (dxz + dyz)/2 − dz² is +0.09, with z along the axis of Vzz. These counts move charge from anions to cations, so they compare only between sites with like neighbours, and to about 0.03 electron. A positive imbalance makes Vzz more positive, but uneven p orbitals, which aren't counted, often outweigh it.", "At Tl1, Tl2, Ac, O1 and O2, a coarser mesh of k-points may change the gradient by up to a quarter, or by 0.04 × 10²¹ V/m² where it is small.", "We haven't compared a gradient at Tl1, Tl2, Ac and Os with measurement, so the known error doesn't cover it.", "The gradients are those of the magnetic state, whose order, uneven filling of the orbitals or slight distortion can give a site a gradient or an asymmetry that the structure's symmetry forbids. Where it makes a site's atoms differ, the largest is given. Vzz runs from +5.89 to +6.22 at O1 and from +4.54 to +4.87 at O2. An NQR line leaves out the hyperfine field of that order, which would split it.", "The remaining notes are on the crystal's structure and ground state.", "In its magnetic order, a distortion shifts atoms by up to 0.01 Å, which is averaged out in the structure that is given."]}, "run_times": {"this_property": ["r²SCAN single point with electric field gradients (30 atoms, 224 k-points, spin-polarised): 63 s on 16 vCPUs (Intel Xeon).", "r²SCAN single point with electric field gradients on a coarser k-mesh as a check (30 atoms, 120 k-points, spin-polarised): 76 s on 16 vCPUs (Intel Xeon).", "r²SCAN single point (30 atoms, 200 k-points, spin-polarised): 3.3 min on 16 vCPUs (Intel Xeon).", "Together these used 90 vCPU-minutes."]}}